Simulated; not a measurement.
{"formula": "PCl3", "space_group": "Pnma", "property": "effective masses", "method": {"name": "r²SCAN+rVV10 without spin–orbit coupling or phonons, as the bare bands' conductivity masses, averaged over each edge's carriers at 300 K", "program": "The DFT code and BoltzTraP2 26.3.1", "known_error": "We have no test on crystals of molecules, whose masses depend strongly on the functional, and whose real carriers often hop as small polarons."}, "notes": ["A carrier's mass is the harmonic mean over directions.", "The distance to the next band is the least at one k-point, among the states within 0.1 eV of the edge.", "Coordinates of k are in the reciprocal axes of the conventional cell.", "The remaining notes are on the crystal's structure and ground state.", "In a crystal of molecules, the gap in r²SCAN+rVV10 was typically 35 to 45% narrower than by G₀W₀ in our tests."], "values": {"electron_mass_mₑ": 2.6, "electron_masses_by_direction_mₑ": {"along a": 2.0, "along b": 2.4, "along c": 4.0}, "electron_density_of_states_mass_mₑ": 4.6, "effective_density_of_conduction_states_at_300_K_per_cm3": 2.5e+20, "conduction_bottom_at": "zone-boundary point k = (0, 0.5, 0.5)", "distance_to_the_next_conduction_band_eV": 0.0, "hole_mass_mₑ": 2.0, "hole_masses_by_direction_mₑ": {"along a": 1.4, "along c": 1.6, "along b": 6.3}, "hole_density_of_states_mass_mₑ": 3.0, "effective_density_of_valence_states_at_300_K_per_cm3": 1.3e+20, "valence_top_at": "near k = (0, 0.17, 0)", "distance_to_the_next_valence_band_eV": 0.0}, "structure": {"cell": {"a": 7.79, "b": 9.331, "c": 6.063}, "sites": [["P", "4c", 0.0133, 0.25, 0.0744], ["Cl", "4c", 0.1994, 0.25, 0.8329], ["Cl", "8d", 0.096, 0.0805, 0.2646]], "relaxed_in": "r²SCAN+rVV10", "starting_structure": "a calculated one from the Materials Project"}, "ground_state": {"method": "r²SCAN+rVV10", "program": "dft", "energy_above_hull_meV_per_atom": 0, "magnetic_order": "none"}, "notes_on_the_results": {"notes": ["Two bands meet at the conduction bottom, to within 5 meV."]}, "run_times": {"this_property": ["r²SCAN+rVV10 single point with band energies, 6 runs (16 atoms, 24 k-points): from 6 s (bands at 19 k-points) to 61 s (bands at 320 k-points) on 16 vCPUs, summing to 2.0 min.", "r²SCAN+rVV10 single point with band energies (16 atoms, 24 k-points, bands at 1 k-point): 9 s on 4 vCPUs (AMD EPYC).", "BoltzTraP2, band interpolation and Boltzmann transport (16 atoms, 10 bands, 452 irreducible k-points): 9 s on 4 vCPUs (AMD EPYC).", "Together these used 33 vCPU-minutes."]}}